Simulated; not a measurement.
{"material": "amorphous Mg₀.₆Ti₀.₄O₁.₄ on GaAs", "family": "amorphous insulators on silicon, germanium and other cubic channels", "design": {"channel": "GaAs", "host": "Mg", "guest": "Ti", "share": 0.4, "nitrogen": 0}, "what": "band alignment of amorphous Mg₀.₆Ti₀.₄O₁.₄ and GaAs(001), as the mean of 10 stacks", "method": "A stack is periodic, with two abrupt interfaces on GaAs(001), and has no native oxide, interlayer, hydrogen or fixed charge. Both of the channel's faces end in Ga. The insulator has just enough extra anions to take the electrons of the faces' cut bonds. The insulator was melted and quenched between the faces by the learned potential PET-MAD, with every mass set to 25 u, under restraints that keep the channel whole, its back bonds free of anions, the anions apart and the film unpolarised. Then r²SCAN relaxed it for up to about eight steps at one k-point, with the channel's inner planes held, and lined up the two sides by the potentials at their atoms. The insulator's edges are medians over 6 cells of the glass alone, which PET-MAD quenched and r²SCAN relaxed. They are from PBE0 with 1/ε∞ of exact exchange, in one snapshot of PET-MAD's zero-point and 300 K vibrations. The channel's edges are HSE06's at r²SCAN's lattice, with the valence edge raised as spin–orbit coupling raises r²SCAN's. The code is our DFT code, but for the channel's lattice and spin–orbit shift and the glass's ε∞, which are VASP's. The optical permittivity is from r²SCAN in VASP.", "check_against_measurements": {"summary": "This method failed its check, against internal photoemission from one group on 12 channels and photoemission from seven groups on silicon. Between channels, a change in the insulator's conduction edge over the channel's valence edge was 0.68 eV off (root mean square), where 0.5 was allowed and predicting no change gives 0.70. A change of insulator was 0.69 eV off for electrons, against 0.64, and 0.87 for holes, against 0.92. Without silica, both were about twice as far off as predicting no change. Against internal photoemission, the conduction edges of insulators other than silica lay 0.5 eV too low on silicon, on average, and 0.5 eV too high on germanium. Barriers for holes were 0.7 eV too high on average, and Al₂O₃'s and HfO₂'s on silicon 0.9 to 2.3 eV too high. Nine of the alloy channels weren't compared, SiGe among them. The channel's gap, which the barrier for electrons subtracts, is unchecked, as are the density, the permittivity and the bonds.", "properties": {}}, "caveats": ["The potential feels no long-range field, and it sets where the ions near the interface end up, and so the interface's dipole. Melting eight pairs again in r²SCAN moved their mean barriers by up to 0.7 eV, and the standard errors leave that out.", "A stack has a gap if r²SCAN gives it over 0.3 eV at its one k-point. The others are averaged in, and the mean is unsound if they are the majority.", "By our own rule, a cell is partly crystallised if its cations' strongest Bragg peak is over half a perfect crystal's. Glassy ones have 0.15 to 0.4 of it, and some lie between.", "The hybrid's gaps of these glasses can miss those of real films by about 2 eV either way. Silica's is 9.9 eV against a measured 8.9 (Afanas'ev and Stesmans, 2000)."], "percent_of_stacks_with_a_gap": 100.0, "channel_gap_ev": 1.231, "values": {"electron_barrier_ev": 1.76, "hole_barrier_ev": 2.858, "insulator_gap_ev": 5.85, "density_g_cm3": 3.265, "optical_permittivity": 3.624}, "standard_errors_of_sampling": {"electron_barrier_ev": 0.107, "hole_barrier_ev": 0.114, "insulator_gap_ev": 0.092, "density_g_cm3": 0.037, "optical_permittivity": 0.035}, "standard_deviation_between_stacks_ev": 0.303, "with_the_glass_edges_from": {"r2scan": {"electron_barrier_ev": 0.832, "hole_barrier_ev": 1.728}, "hse06": {"electron_barrier_ev": 1.379, "hole_barrier_ev": 2.467}, "dielectric_dependent_pbe0_at_rest": {"electron_barrier_ev": 1.8, "hole_barrier_ev": 3.043}}, "partly_crystallised_but_counted_with_the_rest": {"stacks": "0 of 10", "cells_of_the_glass": "0 of 6"}, "definitions": "The barrier for holes is the channel's valence edge less the insulator's, and that for electrons is the insulator's conduction edge less the channel's. By our own rule, the glass's valence edge passes over one filled level for every 20 anions, which in oxides usually puts it 0.2 to 0.7 eV under the highest, and with nitrogen can put it further. Its conduction edge passes over up to as many empty levels that are spread over fewer than ten atoms.", "run_times": ["r²SCAN and HSE06 on the channel's crystal in our DFT code (8 atoms): 46 s on 16 vCPUs (Intel Xeon).", "melt, quench and vibrations of the glass with PET-MAD, 6 runs (120 atoms): 4,976 to 8,808 s each on 4 vCPUs (AMD EPYC).", "r²SCAN relaxation of the glass in our DFT code, 6 runs (120 atoms): 245 to 860 s each on 16 vCPUs (AMD EPYC, Intel Xeon).", "levels of the glass in our DFT code, once with HSE06 and twice with dielectric-dependent PBE0, 6 runs (120 atoms): 356 to 1,437 s each on 16 vCPUs (AMD EPYC, Intel Xeon).", "melt and quench of the insulator on the channel with PET-MAD, 10 runs (244 atoms): 561 to 2,334 s each on 16 vCPUs (AMD EPYC, Intel Xeon).", "r²SCAN relaxation of the stack in our DFT code, 10 runs (244 atoms): 209 to 630 s each on 16 vCPUs (AMD EPYC, Intel Xeon)."]}